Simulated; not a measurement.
{"series": "H, at the vacancy that O74 leaves in a stack of amorphous Al₂O₃ on amorphous InGa₃Zn₂O₈, and in stacks made from the same glass, by the channel's share of In among In and Ga", "what_changes": "the channel's share of In among In and Ga, and with it the glass's own bonds and built-in field, as it rearranged when its cations were replaced. So a change between members is partly an accident of this small cell, and needn't have the sign of the mean over a film", "about": "These values are gathered from the members' own records, and the series may have further members that aren't given here. A pair of members is compared in the methods that have both. The methods disagree on it if two put it in opposite orders, each by more than any stated margin, and it's otherwise too close to tell if one is within that margin. Signs are counted likewise. A percentage is null where the mean size is within the margin. Agreement between methods doesn't show that they're right.", "quantities": [{"quantity": "the binding energy against the free atoms or radicals, in eV, with the Fermi level at mid-gap in the material that each member names", "methods_and_checks": [{"for": ["25%: a vacancy of O, with amorphous InGa₃Zn₂O₈", "75%: a vacancy of O, with amorphous In₃GaZn₂O₈"], "about": "Plane-wave PAW DFT, with waves that fade out about a cutoff of 510 eV and end at 561, the one k-point (¼, ¼, ¼) and 0.01 eV of Gaussian smearing. The meta-GGA r²SCAN and the screened hybrid HSE06 each relaxed all the atoms, at a fixed lattice. The learned potential PET-MAD proposed the forms. Each defect is in its lowest held charge, and a group such as OH is whole unless a note says otherwise. A layer's band edges are calculated apart, in the same functional on a k-mesh, and lined up by the potential at its inner atoms. They are the bulk material's, and lack a thin layer's confinement, though a monolayer's are those of the lone sheet. A crystal's have r²SCAN's shift from spin–orbit coupling, which nothing else has, and a glass's lie in the tails of its bands. Against 10 measured activation energies of H₂'s reaction with dangling bonds and of the H's loss, with zero-point terms, HSE06 was 0.35 eV off on average (16% of their size). That missed our marks, but beat predicting no change between like cases. The others' mean misses were: HISS 0.36 eV (17%), r²SCAN 0.39 eV (18%). At the Si and Ge of a channel, its barriers counted from H₂ in the gas were on average 0.33 eV too low (21%), and its energies to free an H atom 0.48 eV too high (18%). Some of the measured barriers count from H₂ dissolved in the oxide, which could move that first error by 0.1 eV (6%) either way. Those are all in Si, SiGe, SiC or SiO₂, and no other material's, passivant's or step's energy was checked. r²SCAN's anharmonic X–H stretches were on average 2.6% from 12 measured ones, some of them on free surfaces. That failed our check, as it did no better between like cases than predicting no change. Against 10 measured levels of dangling bonds at Si and SiC under SiO₂, HSE06 was 0.58 eV off on average (28% of the gap). That failed our check, as it did no better between like cases than predicting no change. On Si its +1/0 levels were on average 0.31 eV too low (28%), and its 0/−1 levels 0.13 eV too high (12%). On SiC those of a C adatom over a second-layer C, which may not be the measured centre, were 2.01 eV too high (62%). Against 46 measured levels of main-group defects in bulk crystals, placed in the middle of such stacks' channels, HSE06 gave a value for 43, and was 0.13 eV off on average (7% of the gap). That missed our marks, but beat predicting no change between like cases. Against 24 measured levels of transition metals placed likewise, HSE06 was 0.18 eV off on average (13% of the gap). That passed our check. Against 9 measured levels in insulators, which are less surely assigned, HSE06 gave a value for 7, and was 0.54 eV off on average (8% of the insulator's calculated gap), mostly too low. That missed our marks, but beat predicting no change between like cases. Against 36 measured valence offsets at insulators, HSE06 was 0.73 eV off on average (36% of their size), mostly too low. That missed our marks, but beat predicting no change between like cases. HSE06's isotropic hyperfine couplings were a median of 22% from 9 measured ones. That missed our marks, but beat predicting no change between like cases."}, {"for": ["50%: a vacancy of O, with amorphous InGaZnO₄"], "about": "Plane-wave PAW DFT, with waves that fade out about a cutoff of 510 eV and end at 561, the one k-point (¼, ¼, ¼) and 0.01 eV of Gaussian smearing. The meta-GGA r²SCAN and the screened hybrid HSE06 each relaxed all the atoms, at a fixed lattice. The learned potential PET-MAD proposed the forms. Each defect is in its lowest held charge, and a group such as OH is whole unless a note says otherwise. A layer's band edges are calculated apart, in the same functional on a k-mesh, and lined up by the potential at its inner atoms. They are the bulk material's, and lack a thin layer's confinement, though a monolayer's are those of the lone sheet. A crystal's have r²SCAN's shift from spin–orbit coupling, which nothing else has, and a glass's lie in the tails of its bands. Against 10 measured activation energies of H₂'s reaction with dangling bonds and of the H's loss, with zero-point terms, HSE06 was 0.35 eV off on average (16% of their size). That missed our marks, but beat predicting no change between like cases. The others' mean misses were: HISS 0.36 eV (17%), r²SCAN 0.39 eV (18%). At the Si and Ge of a channel, its barriers counted from H₂ in the gas were on average 0.33 eV too low (21%), and its energies to free an H atom 0.48 eV too high (18%). Some of the measured barriers count from H₂ dissolved in the oxide, which could move that first error by 0.1 eV (6%) either way. Those are all in Si, SiGe, SiC or SiO₂, and no other material's, passivant's or step's energy was checked. r²SCAN's anharmonic X–H stretches were on average 2.6% from 12 measured ones, some of them on free surfaces. That failed our check, as it did no better between like cases than predicting no change. Against 10 measured levels of dangling bonds at Si and SiC under SiO₂, HSE06 was 0.58 eV off on average (28% of the gap). That failed our check, as it did no better between like cases than predicting no change. On Si its +1/0 levels were on average 0.31 eV too low (28%), and its 0/−1 levels 0.13 eV too high (12%). On SiC those of a C adatom over a second-layer C, which may not be the measured centre, were 2.01 eV too high (62%). Against 46 measured levels of main-group defects in bulk crystals, placed in the middle of such stacks' channels, HSE06 gave a value for 43, and was 0.13 eV off on average (7% of the gap). That missed our marks, but beat predicting no change between like cases. Against 24 measured levels of transition metals placed likewise, HSE06 was 0.18 eV off on average (13% of the gap). That passed our check. Against 9 measured levels in insulators, which are less surely assigned, HSE06 gave a value for 7, and was 0.54 eV off on average (8% of the insulator's calculated gap), mostly too low. That missed our marks, but beat predicting no change between like cases. Against 36 measured valence offsets at insulators, HSE06 was 0.73 eV off on average (36% of their size), mostly too low. That missed our marks, but beat predicting no change between like cases. HSE06's isotropic hyperfine couplings were a median of 22% from 9 measured ones. That missed our marks, but beat predicting no change between like cases. For amorphous Al₂O₃ on amorphous InGaZnO₄, the HSE06 barrier for holes from amorphous InGaZnO₄ into amorphous Al₂O₃, as a mean over its interfaces, is 1.21 eV (127%) under one laboratory's measurement, and has the opposite sign, so which side's band edge is the higher is probably wrong here."}], "members": [{"member": "25%: a vacancy of O, with amorphous InGa₃Zn₂O₈", "note": "At mid-gap HSE06 has the charge +2 when bare, and +3 with the passivant. In HSE06's charge +3 the passivant has left the vacancy's neighbours, and bonds only to O104. The vacancy has itself moved or spread, so that charge's energies and levels include a rearrangement, which the bare defect's may lack. In HSE06's charge +2 the passivant has left the vacancy's neighbours, and bonds only to O104. That charge's energies and levels are those of the open vacancy with the passivant beside it. In HSE06's charge +1 the passivant has left the vacancy's neighbours, and bonds only to O104. That charge's energies and levels are those of the open vacancy with the passivant beside it. Bare: In charge +2 and +1 the atoms ended in different forms in HSE06 and r²SCAN, so part of their difference is one of structure. Bare: In HSE06's charge +2 the stack has rebonded well beyond the defect, and an atom over 5 Å away has moved by over 1 Å. Its energy and levels include that rearrangement. With the passivant: In HSE06 these atoms have left their sites in the clean stack, by up to 1.6 Å: in charge +3, Zn60. The energies and levels of such a charge include that rearrangement. With the passivant: In charge +3 the atoms ended in different forms in HSE06 and r²SCAN, so part of their difference is one of structure. With the passivant: In HSE06's charge +3 the stack has rebonded well beyond the defect, and an atom over 5 Å away has moved by over 1 Å. Its energy and levels include that rearrangement.", "HSE06": 3.58, "HISS": 3.8, "r²SCAN": 3.29}, {"member": "50%: a vacancy of O, with amorphous InGaZnO₄", "note": "At mid-gap HSE06 has the charge +2 when bare, and +3 with the passivant. In HSE06's charge +3 the passivant has left the vacancy's neighbours, and bonds only to O268. That charge's energies and levels are those of the open vacancy with the passivant beside it. In HSE06's charge +2 the passivant has left the vacancy's neighbours, and bonds only to O268. That charge's energies and levels are those of the open vacancy with the passivant beside it. Bare: In r²SCAN charge +2 lies 0.78 eV lower, by its relaxation alone, once the defect has moved to a site nearby, which isn't counted here. With the passivant: In r²SCAN charge +3 lies 0.44 eV lower, by its relaxation alone, once the defect has moved to a site nearby, which isn't counted here. With the passivant: In HSE06 these atoms have left their sites in the clean stack, by up to 2.1 Å: in charge +3, O268. The energies and levels of such a charge include that rearrangement. With the passivant: In HSE06's charge +3 the stack has rebonded well beyond the defect, and an atom over 5 Å away has moved by over 1 Å. Its energy and levels include that rearrangement."}, {"member": "75%: a vacancy of O, with amorphous In₃GaZn₂O₈", "note": "At mid-gap HSE06 has the charge +2 when bare, and +3 with the passivant. In HSE06's charge +3 the passivant has left the vacancy's neighbours, and bonds only to O268. The stack's own O268 lies within 1.2 Å of the vacant site, so that charge's energies and levels aren't those of an open vacancy. In HSE06's charge +2 the passivant has left the vacancy's neighbours, and bonds only to O268. That charge's energies and levels are those of the open vacancy with the passivant beside it. In HSE06's charge +1 the passivant has left the vacancy's neighbours, and bonds only to O268. That charge's energies and levels are those of the open vacancy with the passivant beside it. Bare: In HSE06's charge +2 every held start rebonded, so that the defect left the site at which it was made, or spread into the glass. A level to a charge that stayed includes that rearrangement, which needn't be undone when the carrier returns. With the passivant: In r²SCAN charge +3 lies 0.31 eV lower, by its relaxation alone, once the defect has moved to a site nearby, which isn't counted here. With the passivant: In HSE06 these atoms have left their sites in the clean stack, by up to 2.8 Å: in charge +3, O104 and O268. The energies and levels of such a charge include that rearrangement. With the passivant: In charge +3 the atoms ended in different forms in HSE06 and r²SCAN, so part of their difference is one of structure. With the passivant: In HSE06's charge +3 the stack has rebonded well beyond the defect, and an atom over 5 Å away has moved by over 1 Å. Its energy and levels include that rearrangement."}]}, {"quantity": "the energy that passivation takes up, in eV, with atoms exchanged with their elements and the Fermi level at mid-gap in the material that each member names", "methods_and_checks": [{"for": ["25%: a vacancy of O, with amorphous InGa₃Zn₂O₈", "75%: a vacancy of O, with amorphous In₃GaZn₂O₈"], "about": "Plane-wave PAW DFT, with waves that fade out about a cutoff of 510 eV and end at 561, the one k-point (¼, ¼, ¼) and 0.01 eV of Gaussian smearing. The meta-GGA r²SCAN and the screened hybrid HSE06 each relaxed all the atoms, at a fixed lattice. The learned potential PET-MAD proposed the forms. Each defect is in its lowest held charge, and a group such as OH is whole unless a note says otherwise. A layer's band edges are calculated apart, in the same functional on a k-mesh, and lined up by the potential at its inner atoms. They are the bulk material's, and lack a thin layer's confinement, though a monolayer's are those of the lone sheet. A crystal's have r²SCAN's shift from spin–orbit coupling, which nothing else has, and a glass's lie in the tails of its bands. Against 10 measured activation energies of H₂'s reaction with dangling bonds and of the H's loss, with zero-point terms, HSE06 was 0.35 eV off on average (16% of their size). That missed our marks, but beat predicting no change between like cases. The others' mean misses were: HISS 0.36 eV (17%), r²SCAN 0.39 eV (18%). At the Si and Ge of a channel, its barriers counted from H₂ in the gas were on average 0.33 eV too low (21%), and its energies to free an H atom 0.48 eV too high (18%). Some of the measured barriers count from H₂ dissolved in the oxide, which could move that first error by 0.1 eV (6%) either way. Those are all in Si, SiGe, SiC or SiO₂, and no other material's, passivant's or step's energy was checked. r²SCAN's anharmonic X–H stretches were on average 2.6% from 12 measured ones, some of them on free surfaces. That failed our check, as it did no better between like cases than predicting no change. Against 10 measured levels of dangling bonds at Si and SiC under SiO₂, HSE06 was 0.58 eV off on average (28% of the gap). That failed our check, as it did no better between like cases than predicting no change. On Si its +1/0 levels were on average 0.31 eV too low (28%), and its 0/−1 levels 0.13 eV too high (12%). On SiC those of a C adatom over a second-layer C, which may not be the measured centre, were 2.01 eV too high (62%). Against 46 measured levels of main-group defects in bulk crystals, placed in the middle of such stacks' channels, HSE06 gave a value for 43, and was 0.13 eV off on average (7% of the gap). That missed our marks, but beat predicting no change between like cases. Against 24 measured levels of transition metals placed likewise, HSE06 was 0.18 eV off on average (13% of the gap). That passed our check. Against 9 measured levels in insulators, which are less surely assigned, HSE06 gave a value for 7, and was 0.54 eV off on average (8% of the insulator's calculated gap), mostly too low. That missed our marks, but beat predicting no change between like cases. Against 36 measured valence offsets at insulators, HSE06 was 0.73 eV off on average (36% of their size), mostly too low. That missed our marks, but beat predicting no change between like cases. HSE06's isotropic hyperfine couplings were a median of 22% from 9 measured ones. That missed our marks, but beat predicting no change between like cases."}, {"for": ["50%: a vacancy of O, with amorphous InGaZnO₄"], "about": "Plane-wave PAW DFT, with waves that fade out about a cutoff of 510 eV and end at 561, the one k-point (¼, ¼, ¼) and 0.01 eV of Gaussian smearing. The meta-GGA r²SCAN and the screened hybrid HSE06 each relaxed all the atoms, at a fixed lattice. The learned potential PET-MAD proposed the forms. Each defect is in its lowest held charge, and a group such as OH is whole unless a note says otherwise. A layer's band edges are calculated apart, in the same functional on a k-mesh, and lined up by the potential at its inner atoms. They are the bulk material's, and lack a thin layer's confinement, though a monolayer's are those of the lone sheet. A crystal's have r²SCAN's shift from spin–orbit coupling, which nothing else has, and a glass's lie in the tails of its bands. Against 10 measured activation energies of H₂'s reaction with dangling bonds and of the H's loss, with zero-point terms, HSE06 was 0.35 eV off on average (16% of their size). That missed our marks, but beat predicting no change between like cases. The others' mean misses were: HISS 0.36 eV (17%), r²SCAN 0.39 eV (18%). At the Si and Ge of a channel, its barriers counted from H₂ in the gas were on average 0.33 eV too low (21%), and its energies to free an H atom 0.48 eV too high (18%). Some of the measured barriers count from H₂ dissolved in the oxide, which could move that first error by 0.1 eV (6%) either way. Those are all in Si, SiGe, SiC or SiO₂, and no other material's, passivant's or step's energy was checked. r²SCAN's anharmonic X–H stretches were on average 2.6% from 12 measured ones, some of them on free surfaces. That failed our check, as it did no better between like cases than predicting no change. Against 10 measured levels of dangling bonds at Si and SiC under SiO₂, HSE06 was 0.58 eV off on average (28% of the gap). That failed our check, as it did no better between like cases than predicting no change. On Si its +1/0 levels were on average 0.31 eV too low (28%), and its 0/−1 levels 0.13 eV too high (12%). On SiC those of a C adatom over a second-layer C, which may not be the measured centre, were 2.01 eV too high (62%). Against 46 measured levels of main-group defects in bulk crystals, placed in the middle of such stacks' channels, HSE06 gave a value for 43, and was 0.13 eV off on average (7% of the gap). That missed our marks, but beat predicting no change between like cases. Against 24 measured levels of transition metals placed likewise, HSE06 was 0.18 eV off on average (13% of the gap). That passed our check. Against 9 measured levels in insulators, which are less surely assigned, HSE06 gave a value for 7, and was 0.54 eV off on average (8% of the insulator's calculated gap), mostly too low. That missed our marks, but beat predicting no change between like cases. Against 36 measured valence offsets at insulators, HSE06 was 0.73 eV off on average (36% of their size), mostly too low. That missed our marks, but beat predicting no change between like cases. HSE06's isotropic hyperfine couplings were a median of 22% from 9 measured ones. That missed our marks, but beat predicting no change between like cases. For amorphous Al₂O₃ on amorphous InGaZnO₄, the HSE06 barrier for holes from amorphous InGaZnO₄ into amorphous Al₂O₃, as a mean over its interfaces, is 1.21 eV (127%) under one laboratory's measurement, and has the opposite sign, so which side's band edge is the higher is probably wrong here."}], "members": [{"member": "25%: a vacancy of O, with amorphous InGa₃Zn₂O₈", "note": "At mid-gap HSE06 has the charge +2 when bare, and +3 with the passivant. In HSE06's charge +3 the passivant has left the vacancy's neighbours, and bonds only to O104. The vacancy has itself moved or spread, so that charge's energies and levels include a rearrangement, which the bare defect's may lack. In HSE06's charge +2 the passivant has left the vacancy's neighbours, and bonds only to O104. That charge's energies and levels are those of the open vacancy with the passivant beside it. In HSE06's charge +1 the passivant has left the vacancy's neighbours, and bonds only to O104. That charge's energies and levels are those of the open vacancy with the passivant beside it. Bare: In charge +2 and +1 the atoms ended in different forms in HSE06 and r²SCAN, so part of their difference is one of structure. Bare: In HSE06's charge +2 the stack has rebonded well beyond the defect, and an atom over 5 Å away has moved by over 1 Å. Its energy and levels include that rearrangement. With the passivant: In HSE06 these atoms have left their sites in the clean stack, by up to 1.6 Å: in charge +3, Zn60. The energies and levels of such a charge include that rearrangement. With the passivant: In charge +3 the atoms ended in different forms in HSE06 and r²SCAN, so part of their difference is one of structure. With the passivant: In HSE06's charge +3 the stack has rebonded well beyond the defect, and an atom over 5 Å away has moved by over 1 Å. Its energy and levels include that rearrangement.", "HSE06": -1.31, "HISS": -1.54, "r²SCAN": -0.95}, {"member": "50%: a vacancy of O, with amorphous InGaZnO₄", "note": "At mid-gap HSE06 has the charge +2 when bare, and +3 with the passivant. In HSE06's charge +3 the passivant has left the vacancy's neighbours, and bonds only to O268. That charge's energies and levels are those of the open vacancy with the passivant beside it. In HSE06's charge +2 the passivant has left the vacancy's neighbours, and bonds only to O268. That charge's energies and levels are those of the open vacancy with the passivant beside it. Bare: In r²SCAN charge +2 lies 0.78 eV lower, by its relaxation alone, once the defect has moved to a site nearby, which isn't counted here. With the passivant: In r²SCAN charge +3 lies 0.44 eV lower, by its relaxation alone, once the defect has moved to a site nearby, which isn't counted here. With the passivant: In HSE06 these atoms have left their sites in the clean stack, by up to 2.1 Å: in charge +3, O268. The energies and levels of such a charge include that rearrangement. With the passivant: In HSE06's charge +3 the stack has rebonded well beyond the defect, and an atom over 5 Å away has moved by over 1 Å. Its energy and levels include that rearrangement."}, {"member": "75%: a vacancy of O, with amorphous In₃GaZn₂O₈", "note": "At mid-gap HSE06 has the charge +2 when bare, and +3 with the passivant. In HSE06's charge +3 the passivant has left the vacancy's neighbours, and bonds only to O268. The stack's own O268 lies within 1.2 Å of the vacant site, so that charge's energies and levels aren't those of an open vacancy. In HSE06's charge +2 the passivant has left the vacancy's neighbours, and bonds only to O268. That charge's energies and levels are those of the open vacancy with the passivant beside it. In HSE06's charge +1 the passivant has left the vacancy's neighbours, and bonds only to O268. That charge's energies and levels are those of the open vacancy with the passivant beside it. Bare: In HSE06's charge +2 every held start rebonded, so that the defect left the site at which it was made, or spread into the glass. A level to a charge that stayed includes that rearrangement, which needn't be undone when the carrier returns. With the passivant: In r²SCAN charge +3 lies 0.31 eV lower, by its relaxation alone, once the defect has moved to a site nearby, which isn't counted here. With the passivant: In HSE06 these atoms have left their sites in the clean stack, by up to 2.8 Å: in charge +3, O104 and O268. The energies and levels of such a charge include that rearrangement. With the passivant: In charge +3 the atoms ended in different forms in HSE06 and r²SCAN, so part of their difference is one of structure. With the passivant: In HSE06's charge +3 the stack has rebonded well beyond the defect, and an atom over 5 Å away has moved by over 1 Å. Its energy and levels include that rearrangement."}]}, {"quantity": "the level +3/+2 with the passivant, in eV over the valence edge of the material that each member names", "methods_and_checks": [{"for": ["25%: a vacancy of O, with amorphous InGa₃Zn₂O₈", "75%: a vacancy of O, with amorphous In₃GaZn₂O₈"], "about": "Plane-wave PAW DFT, with waves that fade out about a cutoff of 510 eV and end at 561, the one k-point (¼, ¼, ¼) and 0.01 eV of Gaussian smearing. The meta-GGA r²SCAN and the screened hybrid HSE06 each relaxed all the atoms, at a fixed lattice. The learned potential PET-MAD proposed the forms. Each defect is in its lowest held charge, and a group such as OH is whole unless a note says otherwise. A layer's band edges are calculated apart, in the same functional on a k-mesh, and lined up by the potential at its inner atoms. They are the bulk material's, and lack a thin layer's confinement, though a monolayer's are those of the lone sheet. A crystal's have r²SCAN's shift from spin–orbit coupling, which nothing else has, and a glass's lie in the tails of its bands. Against 10 measured activation energies of H₂'s reaction with dangling bonds and of the H's loss, with zero-point terms, HSE06 was 0.35 eV off on average (16% of their size). That missed our marks, but beat predicting no change between like cases. The others' mean misses were: HISS 0.36 eV (17%), r²SCAN 0.39 eV (18%). At the Si and Ge of a channel, its barriers counted from H₂ in the gas were on average 0.33 eV too low (21%), and its energies to free an H atom 0.48 eV too high (18%). Some of the measured barriers count from H₂ dissolved in the oxide, which could move that first error by 0.1 eV (6%) either way. Those are all in Si, SiGe, SiC or SiO₂, and no other material's, passivant's or step's energy was checked. r²SCAN's anharmonic X–H stretches were on average 2.6% from 12 measured ones, some of them on free surfaces. That failed our check, as it did no better between like cases than predicting no change. Against 10 measured levels of dangling bonds at Si and SiC under SiO₂, HSE06 was 0.58 eV off on average (28% of the gap). That failed our check, as it did no better between like cases than predicting no change. On Si its +1/0 levels were on average 0.31 eV too low (28%), and its 0/−1 levels 0.13 eV too high (12%). On SiC those of a C adatom over a second-layer C, which may not be the measured centre, were 2.01 eV too high (62%). Against 46 measured levels of main-group defects in bulk crystals, placed in the middle of such stacks' channels, HSE06 gave a value for 43, and was 0.13 eV off on average (7% of the gap). That missed our marks, but beat predicting no change between like cases. Against 24 measured levels of transition metals placed likewise, HSE06 was 0.18 eV off on average (13% of the gap). That passed our check. Against 9 measured levels in insulators, which are less surely assigned, HSE06 gave a value for 7, and was 0.54 eV off on average (8% of the insulator's calculated gap), mostly too low. That missed our marks, but beat predicting no change between like cases. Against 36 measured valence offsets at insulators, HSE06 was 0.73 eV off on average (36% of their size), mostly too low. That missed our marks, but beat predicting no change between like cases. HSE06's isotropic hyperfine couplings were a median of 22% from 9 measured ones. That missed our marks, but beat predicting no change between like cases."}, {"for": ["50%: a vacancy of O, with amorphous InGaZnO₄"], "about": "Plane-wave PAW DFT, with waves that fade out about a cutoff of 510 eV and end at 561, the one k-point (¼, ¼, ¼) and 0.01 eV of Gaussian smearing. The meta-GGA r²SCAN and the screened hybrid HSE06 each relaxed all the atoms, at a fixed lattice. The learned potential PET-MAD proposed the forms. Each defect is in its lowest held charge, and a group such as OH is whole unless a note says otherwise. A layer's band edges are calculated apart, in the same functional on a k-mesh, and lined up by the potential at its inner atoms. They are the bulk material's, and lack a thin layer's confinement, though a monolayer's are those of the lone sheet. A crystal's have r²SCAN's shift from spin–orbit coupling, which nothing else has, and a glass's lie in the tails of its bands. Against 10 measured activation energies of H₂'s reaction with dangling bonds and of the H's loss, with zero-point terms, HSE06 was 0.35 eV off on average (16% of their size). That missed our marks, but beat predicting no change between like cases. The others' mean misses were: HISS 0.36 eV (17%), r²SCAN 0.39 eV (18%). At the Si and Ge of a channel, its barriers counted from H₂ in the gas were on average 0.33 eV too low (21%), and its energies to free an H atom 0.48 eV too high (18%). Some of the measured barriers count from H₂ dissolved in the oxide, which could move that first error by 0.1 eV (6%) either way. Those are all in Si, SiGe, SiC or SiO₂, and no other material's, passivant's or step's energy was checked. r²SCAN's anharmonic X–H stretches were on average 2.6% from 12 measured ones, some of them on free surfaces. That failed our check, as it did no better between like cases than predicting no change. Against 10 measured levels of dangling bonds at Si and SiC under SiO₂, HSE06 was 0.58 eV off on average (28% of the gap). That failed our check, as it did no better between like cases than predicting no change. On Si its +1/0 levels were on average 0.31 eV too low (28%), and its 0/−1 levels 0.13 eV too high (12%). On SiC those of a C adatom over a second-layer C, which may not be the measured centre, were 2.01 eV too high (62%). Against 46 measured levels of main-group defects in bulk crystals, placed in the middle of such stacks' channels, HSE06 gave a value for 43, and was 0.13 eV off on average (7% of the gap). That missed our marks, but beat predicting no change between like cases. Against 24 measured levels of transition metals placed likewise, HSE06 was 0.18 eV off on average (13% of the gap). That passed our check. Against 9 measured levels in insulators, which are less surely assigned, HSE06 gave a value for 7, and was 0.54 eV off on average (8% of the insulator's calculated gap), mostly too low. That missed our marks, but beat predicting no change between like cases. Against 36 measured valence offsets at insulators, HSE06 was 0.73 eV off on average (36% of their size), mostly too low. That missed our marks, but beat predicting no change between like cases. HSE06's isotropic hyperfine couplings were a median of 22% from 9 measured ones. That missed our marks, but beat predicting no change between like cases. For amorphous Al₂O₃ on amorphous InGaZnO₄, the HSE06 barrier for holes from amorphous InGaZnO₄ into amorphous Al₂O₃, as a mean over its interfaces, is 1.21 eV (127%) under one laboratory's measurement, and has the opposite sign, so which side's band edge is the higher is probably wrong here."}], "members": [{"member": "25%: a vacancy of O, with amorphous InGa₃Zn₂O₈", "note": "In HSE06 these two charges are never the lowest together. In HSE06's charge +3 the passivant has left the vacancy's neighbours, and bonds only to O104. The vacancy has itself moved or spread, so that charge's energies and levels include a rearrangement, which the bare defect's may lack. In HSE06's charge +2 the passivant has left the vacancy's neighbours, and bonds only to O104. That charge's energies and levels are those of the open vacancy with the passivant beside it. In HSE06's charge +1 the passivant has left the vacancy's neighbours, and bonds only to O104. That charge's energies and levels are those of the open vacancy with the passivant beside it. Bare: In charge +2 and +1 the atoms ended in different forms in HSE06 and r²SCAN, so part of their difference is one of structure. Bare: In HSE06's charge +2 the stack has rebonded well beyond the defect, and an atom over 5 Å away has moved by over 1 Å. Its energy and levels include that rearrangement. With the passivant: In HSE06 these atoms have left their sites in the clean stack, by up to 1.6 Å: in charge +3, Zn60. The energies and levels of such a charge include that rearrangement. With the passivant: In charge +3 the atoms ended in different forms in HSE06 and r²SCAN, so part of their difference is one of structure. With the passivant: In HSE06's charge +3 the stack has rebonded well beyond the defect, and an atom over 5 Å away has moved by over 1 Å. Its energy and levels include that rearrangement.", "HSE06": 3.12, "HISS": 3.76, "TASK": 2.7}, {"member": "50%: a vacancy of O, with amorphous InGaZnO₄", "note": "In HSE06 these two charges are never the lowest together. In HSE06's charge +3 the passivant has left the vacancy's neighbours, and bonds only to O268. That charge's energies and levels are those of the open vacancy with the passivant beside it. In HSE06's charge +2 the passivant has left the vacancy's neighbours, and bonds only to O268. That charge's energies and levels are those of the open vacancy with the passivant beside it. Bare: In r²SCAN charge +2 lies 0.78 eV lower, by its relaxation alone, once the defect has moved to a site nearby, which isn't counted here. With the passivant: In r²SCAN charge +3 lies 0.44 eV lower, by its relaxation alone, once the defect has moved to a site nearby, which isn't counted here. With the passivant: In HSE06 these atoms have left their sites in the clean stack, by up to 2.1 Å: in charge +3, O268. The energies and levels of such a charge include that rearrangement. With the passivant: In HSE06's charge +3 the stack has rebonded well beyond the defect, and an atom over 5 Å away has moved by over 1 Å. Its energy and levels include that rearrangement."}, {"member": "75%: a vacancy of O, with amorphous In₃GaZn₂O₈", "note": "In HSE06 these two charges are never the lowest together. In HSE06's charge +3 the passivant has left the vacancy's neighbours, and bonds only to O268. The stack's own O268 lies within 1.2 Å of the vacant site, so that charge's energies and levels aren't those of an open vacancy. In HSE06's charge +2 the passivant has left the vacancy's neighbours, and bonds only to O268. That charge's energies and levels are those of the open vacancy with the passivant beside it. In HSE06's charge +1 the passivant has left the vacancy's neighbours, and bonds only to O268. That charge's energies and levels are those of the open vacancy with the passivant beside it. Bare: In HSE06's charge +2 every held start rebonded, so that the defect left the site at which it was made, or spread into the glass. A level to a charge that stayed includes that rearrangement, which needn't be undone when the carrier returns. With the passivant: In r²SCAN charge +3 lies 0.31 eV lower, by its relaxation alone, once the defect has moved to a site nearby, which isn't counted here. With the passivant: In HSE06 these atoms have left their sites in the clean stack, by up to 2.8 Å: in charge +3, O104 and O268. The energies and levels of such a charge include that rearrangement. With the passivant: In charge +3 the atoms ended in different forms in HSE06 and r²SCAN, so part of their difference is one of structure. With the passivant: In HSE06's charge +3 the stack has rebonded well beyond the defect, and an atom over 5 Å away has moved by over 1 Å. Its energy and levels include that rearrangement."}]}, {"quantity": "the level +3/+1 with the passivant, in eV over the valence edge of the material that each member names", "methods_and_checks": [{"for": ["25%: a vacancy of O, with amorphous InGa₃Zn₂O₈", "75%: a vacancy of O, with amorphous In₃GaZn₂O₈"], "about": "Plane-wave PAW DFT, with waves that fade out about a cutoff of 510 eV and end at 561, the one k-point (¼, ¼, ¼) and 0.01 eV of Gaussian smearing. The meta-GGA r²SCAN and the screened hybrid HSE06 each relaxed all the atoms, at a fixed lattice. The learned potential PET-MAD proposed the forms. Each defect is in its lowest held charge, and a group such as OH is whole unless a note says otherwise. A layer's band edges are calculated apart, in the same functional on a k-mesh, and lined up by the potential at its inner atoms. They are the bulk material's, and lack a thin layer's confinement, though a monolayer's are those of the lone sheet. A crystal's have r²SCAN's shift from spin–orbit coupling, which nothing else has, and a glass's lie in the tails of its bands. Against 10 measured activation energies of H₂'s reaction with dangling bonds and of the H's loss, with zero-point terms, HSE06 was 0.35 eV off on average (16% of their size). That missed our marks, but beat predicting no change between like cases. The others' mean misses were: HISS 0.36 eV (17%), r²SCAN 0.39 eV (18%). At the Si and Ge of a channel, its barriers counted from H₂ in the gas were on average 0.33 eV too low (21%), and its energies to free an H atom 0.48 eV too high (18%). Some of the measured barriers count from H₂ dissolved in the oxide, which could move that first error by 0.1 eV (6%) either way. Those are all in Si, SiGe, SiC or SiO₂, and no other material's, passivant's or step's energy was checked. r²SCAN's anharmonic X–H stretches were on average 2.6% from 12 measured ones, some of them on free surfaces. That failed our check, as it did no better between like cases than predicting no change. Against 10 measured levels of dangling bonds at Si and SiC under SiO₂, HSE06 was 0.58 eV off on average (28% of the gap). That failed our check, as it did no better between like cases than predicting no change. On Si its +1/0 levels were on average 0.31 eV too low (28%), and its 0/−1 levels 0.13 eV too high (12%). On SiC those of a C adatom over a second-layer C, which may not be the measured centre, were 2.01 eV too high (62%). Against 46 measured levels of main-group defects in bulk crystals, placed in the middle of such stacks' channels, HSE06 gave a value for 43, and was 0.13 eV off on average (7% of the gap). That missed our marks, but beat predicting no change between like cases. Against 24 measured levels of transition metals placed likewise, HSE06 was 0.18 eV off on average (13% of the gap). That passed our check. Against 9 measured levels in insulators, which are less surely assigned, HSE06 gave a value for 7, and was 0.54 eV off on average (8% of the insulator's calculated gap), mostly too low. That missed our marks, but beat predicting no change between like cases. Against 36 measured valence offsets at insulators, HSE06 was 0.73 eV off on average (36% of their size), mostly too low. That missed our marks, but beat predicting no change between like cases. HSE06's isotropic hyperfine couplings were a median of 22% from 9 measured ones. That missed our marks, but beat predicting no change between like cases."}, {"for": ["50%: a vacancy of O, with amorphous InGaZnO₄"], "about": "Plane-wave PAW DFT, with waves that fade out about a cutoff of 510 eV and end at 561, the one k-point (¼, ¼, ¼) and 0.01 eV of Gaussian smearing. The meta-GGA r²SCAN and the screened hybrid HSE06 each relaxed all the atoms, at a fixed lattice. The learned potential PET-MAD proposed the forms. Each defect is in its lowest held charge, and a group such as OH is whole unless a note says otherwise. A layer's band edges are calculated apart, in the same functional on a k-mesh, and lined up by the potential at its inner atoms. They are the bulk material's, and lack a thin layer's confinement, though a monolayer's are those of the lone sheet. A crystal's have r²SCAN's shift from spin–orbit coupling, which nothing else has, and a glass's lie in the tails of its bands. Against 10 measured activation energies of H₂'s reaction with dangling bonds and of the H's loss, with zero-point terms, HSE06 was 0.35 eV off on average (16% of their size). That missed our marks, but beat predicting no change between like cases. The others' mean misses were: HISS 0.36 eV (17%), r²SCAN 0.39 eV (18%). At the Si and Ge of a channel, its barriers counted from H₂ in the gas were on average 0.33 eV too low (21%), and its energies to free an H atom 0.48 eV too high (18%). Some of the measured barriers count from H₂ dissolved in the oxide, which could move that first error by 0.1 eV (6%) either way. Those are all in Si, SiGe, SiC or SiO₂, and no other material's, passivant's or step's energy was checked. r²SCAN's anharmonic X–H stretches were on average 2.6% from 12 measured ones, some of them on free surfaces. That failed our check, as it did no better between like cases than predicting no change. Against 10 measured levels of dangling bonds at Si and SiC under SiO₂, HSE06 was 0.58 eV off on average (28% of the gap). That failed our check, as it did no better between like cases than predicting no change. On Si its +1/0 levels were on average 0.31 eV too low (28%), and its 0/−1 levels 0.13 eV too high (12%). On SiC those of a C adatom over a second-layer C, which may not be the measured centre, were 2.01 eV too high (62%). Against 46 measured levels of main-group defects in bulk crystals, placed in the middle of such stacks' channels, HSE06 gave a value for 43, and was 0.13 eV off on average (7% of the gap). That missed our marks, but beat predicting no change between like cases. Against 24 measured levels of transition metals placed likewise, HSE06 was 0.18 eV off on average (13% of the gap). That passed our check. Against 9 measured levels in insulators, which are less surely assigned, HSE06 gave a value for 7, and was 0.54 eV off on average (8% of the insulator's calculated gap), mostly too low. That missed our marks, but beat predicting no change between like cases. Against 36 measured valence offsets at insulators, HSE06 was 0.73 eV off on average (36% of their size), mostly too low. That missed our marks, but beat predicting no change between like cases. HSE06's isotropic hyperfine couplings were a median of 22% from 9 measured ones. That missed our marks, but beat predicting no change between like cases. For amorphous Al₂O₃ on amorphous InGaZnO₄, the HSE06 barrier for holes from amorphous InGaZnO₄ into amorphous Al₂O₃, as a mean over its interfaces, is 1.21 eV (127%) under one laboratory's measurement, and has the opposite sign, so which side's band edge is the higher is probably wrong here."}], "members": [{"member": "25%: a vacancy of O, with amorphous InGa₃Zn₂O₈", "note": "In HSE06's charge +3 the passivant has left the vacancy's neighbours, and bonds only to O104. The vacancy has itself moved or spread, so that charge's energies and levels include a rearrangement, which the bare defect's may lack. In HSE06's charge +2 the passivant has left the vacancy's neighbours, and bonds only to O104. That charge's energies and levels are those of the open vacancy with the passivant beside it. In HSE06's charge +1 the passivant has left the vacancy's neighbours, and bonds only to O104. That charge's energies and levels are those of the open vacancy with the passivant beside it. Bare: In charge +2 and +1 the atoms ended in different forms in HSE06 and r²SCAN, so part of their difference is one of structure. Bare: In HSE06's charge +2 the stack has rebonded well beyond the defect, and an atom over 5 Å away has moved by over 1 Å. Its energy and levels include that rearrangement. With the passivant: In HSE06 these atoms have left their sites in the clean stack, by up to 1.6 Å: in charge +3, Zn60. The energies and levels of such a charge include that rearrangement. With the passivant: In charge +3 the atoms ended in different forms in HSE06 and r²SCAN, so part of their difference is one of structure. With the passivant: In HSE06's charge +3 the stack has rebonded well beyond the defect, and an atom over 5 Å away has moved by over 1 Å. Its energy and levels include that rearrangement.", "HSE06": 2.4, "HISS": 3.0, "TASK": 1.73, "r²SCAN": 1.52}, {"member": "50%: a vacancy of O, with amorphous InGaZnO₄", "note": "In HSE06's charge +3 the passivant has left the vacancy's neighbours, and bonds only to O268. That charge's energies and levels are those of the open vacancy with the passivant beside it. In HSE06's charge +2 the passivant has left the vacancy's neighbours, and bonds only to O268. That charge's energies and levels are those of the open vacancy with the passivant beside it. Bare: In r²SCAN charge +2 lies 0.78 eV lower, by its relaxation alone, once the defect has moved to a site nearby, which isn't counted here. With the passivant: In r²SCAN charge +3 lies 0.44 eV lower, by its relaxation alone, once the defect has moved to a site nearby, which isn't counted here. With the passivant: In HSE06 these atoms have left their sites in the clean stack, by up to 2.1 Å: in charge +3, O268. The energies and levels of such a charge include that rearrangement. With the passivant: In HSE06's charge +3 the stack has rebonded well beyond the defect, and an atom over 5 Å away has moved by over 1 Å. Its energy and levels include that rearrangement."}, {"member": "75%: a vacancy of O, with amorphous In₃GaZn₂O₈", "note": "In HSE06's charge +3 the passivant has left the vacancy's neighbours, and bonds only to O268. The stack's own O268 lies within 1.2 Å of the vacant site, so that charge's energies and levels aren't those of an open vacancy. In HSE06's charge +2 the passivant has left the vacancy's neighbours, and bonds only to O268. That charge's energies and levels are those of the open vacancy with the passivant beside it. In HSE06's charge +1 the passivant has left the vacancy's neighbours, and bonds only to O268. That charge's energies and levels are those of the open vacancy with the passivant beside it. Bare: In HSE06's charge +2 every held start rebonded, so that the defect left the site at which it was made, or spread into the glass. A level to a charge that stayed includes that rearrangement, which needn't be undone when the carrier returns. With the passivant: In r²SCAN charge +3 lies 0.31 eV lower, by its relaxation alone, once the defect has moved to a site nearby, which isn't counted here. With the passivant: In HSE06 these atoms have left their sites in the clean stack, by up to 2.8 Å: in charge +3, O104 and O268. The energies and levels of such a charge include that rearrangement. With the passivant: In charge +3 the atoms ended in different forms in HSE06 and r²SCAN, so part of their difference is one of structure. With the passivant: In HSE06's charge +3 the stack has rebonded well beyond the defect, and an atom over 5 Å away has moved by over 1 Å. Its energy and levels include that rearrangement."}]}, {"quantity": "the level +2/+1 with the passivant, in eV over the valence edge of the material that each member names", "methods_and_checks": [{"for": ["25%: a vacancy of O, with amorphous InGa₃Zn₂O₈", "75%: a vacancy of O, with amorphous In₃GaZn₂O₈"], "about": "Plane-wave PAW DFT, with waves that fade out about a cutoff of 510 eV and end at 561, the one k-point (¼, ¼, ¼) and 0.01 eV of Gaussian smearing. The meta-GGA r²SCAN and the screened hybrid HSE06 each relaxed all the atoms, at a fixed lattice. The learned potential PET-MAD proposed the forms. Each defect is in its lowest held charge, and a group such as OH is whole unless a note says otherwise. A layer's band edges are calculated apart, in the same functional on a k-mesh, and lined up by the potential at its inner atoms. They are the bulk material's, and lack a thin layer's confinement, though a monolayer's are those of the lone sheet. A crystal's have r²SCAN's shift from spin–orbit coupling, which nothing else has, and a glass's lie in the tails of its bands. Against 10 measured activation energies of H₂'s reaction with dangling bonds and of the H's loss, with zero-point terms, HSE06 was 0.35 eV off on average (16% of their size). That missed our marks, but beat predicting no change between like cases. The others' mean misses were: HISS 0.36 eV (17%), r²SCAN 0.39 eV (18%). At the Si and Ge of a channel, its barriers counted from H₂ in the gas were on average 0.33 eV too low (21%), and its energies to free an H atom 0.48 eV too high (18%). Some of the measured barriers count from H₂ dissolved in the oxide, which could move that first error by 0.1 eV (6%) either way. Those are all in Si, SiGe, SiC or SiO₂, and no other material's, passivant's or step's energy was checked. r²SCAN's anharmonic X–H stretches were on average 2.6% from 12 measured ones, some of them on free surfaces. That failed our check, as it did no better between like cases than predicting no change. Against 10 measured levels of dangling bonds at Si and SiC under SiO₂, HSE06 was 0.58 eV off on average (28% of the gap). That failed our check, as it did no better between like cases than predicting no change. On Si its +1/0 levels were on average 0.31 eV too low (28%), and its 0/−1 levels 0.13 eV too high (12%). On SiC those of a C adatom over a second-layer C, which may not be the measured centre, were 2.01 eV too high (62%). Against 46 measured levels of main-group defects in bulk crystals, placed in the middle of such stacks' channels, HSE06 gave a value for 43, and was 0.13 eV off on average (7% of the gap). That missed our marks, but beat predicting no change between like cases. Against 24 measured levels of transition metals placed likewise, HSE06 was 0.18 eV off on average (13% of the gap). That passed our check. Against 9 measured levels in insulators, which are less surely assigned, HSE06 gave a value for 7, and was 0.54 eV off on average (8% of the insulator's calculated gap), mostly too low. That missed our marks, but beat predicting no change between like cases. Against 36 measured valence offsets at insulators, HSE06 was 0.73 eV off on average (36% of their size), mostly too low. That missed our marks, but beat predicting no change between like cases. HSE06's isotropic hyperfine couplings were a median of 22% from 9 measured ones. That missed our marks, but beat predicting no change between like cases."}, {"for": ["50%: a vacancy of O, with amorphous InGaZnO₄"], "about": "Plane-wave PAW DFT, with waves that fade out about a cutoff of 510 eV and end at 561, the one k-point (¼, ¼, ¼) and 0.01 eV of Gaussian smearing. The meta-GGA r²SCAN and the screened hybrid HSE06 each relaxed all the atoms, at a fixed lattice. The learned potential PET-MAD proposed the forms. Each defect is in its lowest held charge, and a group such as OH is whole unless a note says otherwise. A layer's band edges are calculated apart, in the same functional on a k-mesh, and lined up by the potential at its inner atoms. They are the bulk material's, and lack a thin layer's confinement, though a monolayer's are those of the lone sheet. A crystal's have r²SCAN's shift from spin–orbit coupling, which nothing else has, and a glass's lie in the tails of its bands. Against 10 measured activation energies of H₂'s reaction with dangling bonds and of the H's loss, with zero-point terms, HSE06 was 0.35 eV off on average (16% of their size). That missed our marks, but beat predicting no change between like cases. The others' mean misses were: HISS 0.36 eV (17%), r²SCAN 0.39 eV (18%). At the Si and Ge of a channel, its barriers counted from H₂ in the gas were on average 0.33 eV too low (21%), and its energies to free an H atom 0.48 eV too high (18%). Some of the measured barriers count from H₂ dissolved in the oxide, which could move that first error by 0.1 eV (6%) either way. Those are all in Si, SiGe, SiC or SiO₂, and no other material's, passivant's or step's energy was checked. r²SCAN's anharmonic X–H stretches were on average 2.6% from 12 measured ones, some of them on free surfaces. That failed our check, as it did no better between like cases than predicting no change. Against 10 measured levels of dangling bonds at Si and SiC under SiO₂, HSE06 was 0.58 eV off on average (28% of the gap). That failed our check, as it did no better between like cases than predicting no change. On Si its +1/0 levels were on average 0.31 eV too low (28%), and its 0/−1 levels 0.13 eV too high (12%). On SiC those of a C adatom over a second-layer C, which may not be the measured centre, were 2.01 eV too high (62%). Against 46 measured levels of main-group defects in bulk crystals, placed in the middle of such stacks' channels, HSE06 gave a value for 43, and was 0.13 eV off on average (7% of the gap). That missed our marks, but beat predicting no change between like cases. Against 24 measured levels of transition metals placed likewise, HSE06 was 0.18 eV off on average (13% of the gap). That passed our check. Against 9 measured levels in insulators, which are less surely assigned, HSE06 gave a value for 7, and was 0.54 eV off on average (8% of the insulator's calculated gap), mostly too low. That missed our marks, but beat predicting no change between like cases. Against 36 measured valence offsets at insulators, HSE06 was 0.73 eV off on average (36% of their size), mostly too low. That missed our marks, but beat predicting no change between like cases. HSE06's isotropic hyperfine couplings were a median of 22% from 9 measured ones. That missed our marks, but beat predicting no change between like cases. For amorphous Al₂O₃ on amorphous InGaZnO₄, the HSE06 barrier for holes from amorphous InGaZnO₄ into amorphous Al₂O₃, as a mean over its interfaces, is 1.21 eV (127%) under one laboratory's measurement, and has the opposite sign, so which side's band edge is the higher is probably wrong here."}], "members": [{"member": "25%: a vacancy of O, with amorphous InGa₃Zn₂O₈", "note": "In HSE06 these two charges are never the lowest together. In HSE06's charge +3 the passivant has left the vacancy's neighbours, and bonds only to O104. The vacancy has itself moved or spread, so that charge's energies and levels include a rearrangement, which the bare defect's may lack. In HSE06's charge +2 the passivant has left the vacancy's neighbours, and bonds only to O104. That charge's energies and levels are those of the open vacancy with the passivant beside it. In HSE06's charge +1 the passivant has left the vacancy's neighbours, and bonds only to O104. That charge's energies and levels are those of the open vacancy with the passivant beside it. Bare: In charge +2 and +1 the atoms ended in different forms in HSE06 and r²SCAN, so part of their difference is one of structure. Bare: In HSE06's charge +2 the stack has rebonded well beyond the defect, and an atom over 5 Å away has moved by over 1 Å. Its energy and levels include that rearrangement. With the passivant: In HSE06 these atoms have left their sites in the clean stack, by up to 1.6 Å: in charge +3, Zn60. The energies and levels of such a charge include that rearrangement. With the passivant: In charge +3 the atoms ended in different forms in HSE06 and r²SCAN, so part of their difference is one of structure. With the passivant: In HSE06's charge +3 the stack has rebonded well beyond the defect, and an atom over 5 Å away has moved by over 1 Å. Its energy and levels include that rearrangement.", "HSE06": 1.67, "HISS": 2.24, "TASK": 0.76}, {"member": "50%: a vacancy of O, with amorphous InGaZnO₄", "note": "In HSE06 these two charges are never the lowest together. In HSE06's charge +3 the passivant has left the vacancy's neighbours, and bonds only to O268. That charge's energies and levels are those of the open vacancy with the passivant beside it. In HSE06's charge +2 the passivant has left the vacancy's neighbours, and bonds only to O268. That charge's energies and levels are those of the open vacancy with the passivant beside it. Bare: In r²SCAN charge +2 lies 0.78 eV lower, by its relaxation alone, once the defect has moved to a site nearby, which isn't counted here. With the passivant: In r²SCAN charge +3 lies 0.44 eV lower, by its relaxation alone, once the defect has moved to a site nearby, which isn't counted here. With the passivant: In HSE06 these atoms have left their sites in the clean stack, by up to 2.1 Å: in charge +3, O268. The energies and levels of such a charge include that rearrangement. With the passivant: In HSE06's charge +3 the stack has rebonded well beyond the defect, and an atom over 5 Å away has moved by over 1 Å. Its energy and levels include that rearrangement.", "HSE06": 0.69, "HISS": 1.22, "TASK": -0.68, "r²SCAN": -0.25}, {"member": "75%: a vacancy of O, with amorphous In₃GaZn₂O₈", "note": "In HSE06 these two charges are never the lowest together. In HSE06's charge +3 the passivant has left the vacancy's neighbours, and bonds only to O268. The stack's own O268 lies within 1.2 Å of the vacant site, so that charge's energies and levels aren't those of an open vacancy. In HSE06's charge +2 the passivant has left the vacancy's neighbours, and bonds only to O268. That charge's energies and levels are those of the open vacancy with the passivant beside it. In HSE06's charge +1 the passivant has left the vacancy's neighbours, and bonds only to O268. That charge's energies and levels are those of the open vacancy with the passivant beside it. Bare: In HSE06's charge +2 every held start rebonded, so that the defect left the site at which it was made, or spread into the glass. A level to a charge that stayed includes that rearrangement, which needn't be undone when the carrier returns. With the passivant: In r²SCAN charge +3 lies 0.31 eV lower, by its relaxation alone, once the defect has moved to a site nearby, which isn't counted here. With the passivant: In HSE06 these atoms have left their sites in the clean stack, by up to 2.8 Å: in charge +3, O104 and O268. The energies and levels of such a charge include that rearrangement. With the passivant: In charge +3 the atoms ended in different forms in HSE06 and r²SCAN, so part of their difference is one of structure. With the passivant: In HSE06's charge +3 the stack has rebonded well beyond the defect, and an atom over 5 Å away has moved by over 1 Å. Its energy and levels include that rearrangement.", "HSE06": 1.31, "HISS": 1.91, "TASK": 0.52, "r²SCAN": 0.47}], "agreement": {"margin": 0.05, "HISS against HSE06": {"on_each_member's_sign": {"agree": 3, "disagree": 0}, "on_each_pair's_order": {"agree": 3, "disagree": 0}, "mean_difference": 0.567, "mean_absolute_difference_as_percent_of_the_mean_size": 46.3, "mean_absolute_difference_in_changes_between_members_as_percent_of_their_mean_size": 7.1}, "TASK against HSE06": {"on_each_member's_sign": {"agree": 2, "disagree": 1}, "on_each_pair's_order": {"agree": 3, "disagree": 0}, "mean_difference": -1.02, "mean_absolute_difference_as_percent_of_the_mean_size": 83.7, "mean_absolute_difference_in_changes_between_members_as_percent_of_their_mean_size": 59.2}, "r²SCAN against HSE06": {"on_each_member's_sign": {"agree": 1, "disagree": 1}, "on_each_pair's_order": {"agree": 1, "disagree": 0}, "mean_difference": -0.89, "mean_absolute_difference_as_percent_of_the_mean_size": 89.0, "mean_absolute_difference_in_changes_between_members_as_percent_of_their_mean_size": 16.1}}}]}